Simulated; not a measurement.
{"formula": "Ca2HoTaO6", "space_group": "P2_1/c", "property": "refractive index and optical absorption", "method": {"name": "r²SCAN by independent particles, moved to HSE06's gap, without excitons, local fields, phonons or spin–orbit coupling", "program": "our DFT code"}, "notes": ["The 4f electrons of Ho are held in the core, so every transition from or to them is missing, and the real crystal can absorb light below these onsets.", "The onsets share the error of HSE06's gap. In our tests on 35 oxides of early transition metals to which it gave over 4 eV, HSE06's gap was always wider than the measured one, mostly an edge of absorption, by 1.0 eV on average.", "The remaining notes are on the crystal's structure and ground state.", "Ho is calculated as trivalent, with its 4f electrons held in the core, so their moment and levels are left out. Its PAW file is pslibrary's, regenerated with an added f projector that was set by agreement with VASP.", "The gap in r²SCAN is usually too narrow, but the 4f levels that are left out, above all Pr's and Tb's, can really lie inside a wide gap, and make the real one narrower still.", "The ground state's values with spin–orbit coupling are our DFT code's without it, plus the changes that VASP finds in r²SCAN, since our DFT code can't add it with our PAW files that hold 4f electrons in the core."], "caution": "Some of these results are doubtful; see the notes after them.", "values": {"refractive_index_at_long_wavelengths": 1.96, "electronic_permittivity": 3.86, "refractive_index_at_589_nm": 2.0, "refractive_index_at_589_nm_by_polarisation": {"at 49° from c": 1.99, "along b": 2.01, "at 14° from a": 2.01}, "birefringence_at_long_wavelengths": 0.019, "birefringence_at_589_nm": 0.021, "abbe_number": 39, "onset_of_direct_absorption_at_1_per_μm_eV": 5.86, "onset_above_band_gap_eV": 0.16, "onset_of_direct_absorption_at_10_per_μm_eV": 6.02, "direct_absorption_at_589_nm_per_μm": 0, "efficiency_of_an_ideal_solar_cell_0.5_μm_thick_by_direct_absorption_percent": 0.0}, "structure": {"cell": {"a": 5.575, "b": 5.8, "c": 9.77, "beta": 124.72}, "sites": [["Ca", "4e", 0.2617, 0.0538, 0.7469], ["Ho", "2a", 0, 0, 0], ["Ta", "2d", 0.5, 0, 0.5], ["O", "4e", 0.1541, 0.0468, 0.2659], ["O", "4e", 0.2649, 0.6847, 0.0544], ["O", "4e", 0.3849, 0.2145, 0.0646]], "relaxed_in": "r²SCAN", "starting_structure": "a calculated one from the Materials Project"}, "ground_state": {"method": "r²SCAN", "program": "our DFT code", "energy_above_hull_meV_per_atom": 0, "magnetic_order_without_4f_moments": "none"}, "notes_on_the_results": {"notes": ["Every transition is moved up by 1.07 eV, which makes the least direct gap 5.73 eV, as in HSE06. The band gap in HSE06 is 5.70 eV, and without phonons nothing is absorbed between the two.", "The transition across r²SCAN's least direct gap, at Γ, is weak: its Kane energy 2|p|²/m is 0.55 eV, as a mean over polarisations. The first transition at that point whose mean Kane energy is 1 eV or more lies 0.24 eV higher.", "Some polarisation reaches 1 per μm at 5.78 eV, and at 5.96 eV all of them do, a spread of 0.18 eV. The first polarisation lies along b and the last nearly perpendicular to the bc plane, 90° apart.", "Up to 13 eV, the mean ε₂, smoothed, has peaks of 6.3 at 7.0 eV, 4.7 at 9.5 eV and 4.5 at 11.8 eV.", "Spin–orbit coupling, which is left out, narrows the least direct gap by an estimated 0.11 eV, and may move the onsets by as much.", "The remaining notes are on the crystal's structure and ground state.", "Learned potentials relaxed some other structures of this formula and put them higher, and DFT didn't calculate them, so one may still be lower."], "on_the_method": {"known_error": "We have no test with 4f electrons held in the core, and in our tests on 54 other crystals with direct gaps over 1.2 eV, it missed the refractive index measured below the gap by 3% on average."}}, "run_times": {"this_property": ["Our DFT code, HSE06 single point with band energies (20 atoms, 24 k-points, bands at 5 k-points): 1.7 min on 16 vCPUs (AMD EPYC).", "Our DFT code, r²SCAN single point with independent-particle optics, 2 runs (20 atoms, 72 k-points): 33 s (1 k-point for the optics, 77 empty bands) and 8.5 min (98 empty bands) on 4 vCPUs (AMD EPYC).", "Together these used 63 vCPU-minutes."]}}